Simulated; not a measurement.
{"formula": "C10H14CdN8O2", "space_group": "P-1", "property": "band gap under pressure", "method": {"name": "r²SCAN+rVV10, from cells of slightly less and more volume with the shape and atoms relaxed, at 0 K", "program": "dft", "known_error": "In our tests of r²SCAN on nine mostly stiff crystals without moments, the gap's dE/d ln V was on average 1.0 eV from the measured one and its dE/dP 7 meV per GPa, though a soft crystal's error per GPa can be many times that."}, "notes": ["Its molecules, chains or layers are only weakly bound to one another, so the modulus, and any slope per GPa, is rough.", "The remaining notes are on the crystal's structure and ground state.", "The gap in r²SCAN+rVV10 is typically 20 to 30% too narrow, by our tests."], "caution": "Some of these results are doubtful; see the notes after them.", "structure": {"cell": {"a": 6.325, "b": 7.507, "c": 8.085, "alpha": 98.9, "beta": 104.1, "gamma": 104.77}, "sites": [["Cd", "1a", 0, 0, 0], ["C", "2i", 0.1452, 0.8107, 0.5404], ["C", "2i", 0.2047, 0.6296, 0.9028], ["C", "2i", 0.2535, 0.3365, 0.8645], ["C", "2i", 0.457, 0.1235, 0.2981], ["C", "2i", 0.4018, 0.6794, 0.4057], ["O", "2i", 0.258, 0.1322, 0.2764], ["N", "2i", 0.1627, 0.762, 0.9663], ["N", "2i", 0.258, 0.1876, 0.8899], ["N", "2i", 0.257, 0.4942, 0.8202], ["N", "2i", 0.3723, 0.7939, 0.5552], ["H", "2i", 0.0233, 0.6718, 0.5231], ["H", "2i", 0.0903, 0.8686, 0.4272], ["H", "2i", 0.1486, 0.9048, 0.6582], ["H", "2i", 0.3003, 0.5313, 0.3834], ["H", "2i", 0.4184, 0.3111, 0.5691], ["H", "2i", 0.3445, 0.7304, 0.2884], ["H", "2i", 0.5047, 0.0433, 0.1953]], "relaxed_in": "r²SCAN+rVV10", "starting_structure": "a measured one from the Crystallography Open Database"}, "values": {"gap_slope_with_pressure_meV_per_GPa": null, "gap_slope_with_log_volume_eV": null, "least_direct_gap_slope_with_log_volume_eV": 2.35, "hydrostatic_bulk_modulus_GPa": 12.8}, "ground_state": {"method": "r²SCAN+rVV10", "program": "dft", "energy_above_hull_meV_per_atom": 215, "band_gap_eV": 4.99, "magnetic_order": "none"}, "notes_on_the_results": {"notes": ["With 2% less and more volume (steps of 0.02 in ln V), and the shape and atoms relaxed, the pressure changes by +0.28 and −0.23 GPa, which is a bulk modulus of 12.8 GPa. Each 1% of volume changes a by 0.27%, b by 0.27% and c by 0.35%, and the angles too.", "The r²SCAN+rVV10 gap changes by −66 meV when squeezed and by +34 meV when stretched. Those make no single slope, as the top of the valence bands moves to another k-point when stretched. The squeezed side alone gives a dE/d ln V of 3.28 eV and the stretched side 1.70, and neither counts as a result.", "The least direct gap changes by −50 meV when squeezed and by +44 meV when stretched, so its dE/d ln V is 2.35 eV and its dE/dP is −183.8 meV per GPa.", "The remaining notes are on the crystal's structure and ground state.", "Its volume ends 10% smaller and its cell's c ends 6% shorter than in the measured structure from which it began. The calculation leaves out thermal and zero-point expansion."]}, "run_times": {"this_property": ["r²SCAN+rVV10 relaxation in a fixed cell, 11 runs (35 atoms, 120 k-points): from 19 s (1 step) to 71 s (9 steps) on 16 vCPUs (AMD EPYC), summing to 9.8 min.", "r²SCAN+rVV10 single point with band energies, 3 runs (35 atoms, 36 k-points): from 13 s (bands at 79 k-points) to 16 s (bands at 80 k-points) on 16 vCPUs (AMD EPYC), summing to 43 s.", "Together these used 2.8 vCPU-hours."]}}